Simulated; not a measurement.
{"step": "AlCl2I* → AlClI* + Cl*", "face": "η₂-CuAl(001)", "about": "Part of a network of reactions for the thermal atomic layer deposition of CuAl on itself. The slab was cut from the crystal at rev-vdW-DF2's lattice (a = 12.064, b = 4.085, c = 6.914 Å), and is 11.3 Å thick, with its lowest 70% of atoms held and Al and Cu outermost. That cell is monoclinic, with β = 124.9°. In rev-vdW-DF2 it had the lowest surface energy of 43 endings of 6 low-index faces that aren't polar, each in its smallest cell, at chemical potentials midway between those of the film's equilibria with its two neighbouring solids. In rev-vdW-DF2's tests of this slab with Cl, CO and an adatom, a finer k-mesh than the energies' moved an energy of adsorption by up to 0.02 eV (1.6%), a wider cell (where the site was the same) by 0.01 eV (1.1%), and more held layers by 0.05 eV (3.6%), where the percentages are of those energies' mean size. The film is taken to be this form of the crystal, though it may grow in another, or be amorphous.", "method": "Plane-wave PAW DFT in our DFT code. rev-vdW-DF2 made the structures and vibrations, from starts that learned potentials proposed, and r²SCAN+rVV10, optB88-vdW and RPBE are single points on those structures. optB88-vdW is close kin to rev-vdW-DF2, so their agreement shows little, and RPBE has no dispersion, so it binds large fragments too weakly. A star marks what is adsorbed. Each fragment is alone in its cell on a clean face, where a film that grows is crowded and rough. Energies are electronic, with no zero-point energy unless they say so. The slab is Al60Cu55, with its lowest 80 atoms held, in a cell of 1.23 nm² by 27.5 Å, with a dipole correction. Its k-mesh is 2×2 shifted for structures and 3×3 shifted for energies, which are extrapolated from a Gaussian smearing of 0.2 eV. Each energy had a search for lower electronic states. rev-vdW-DF2's also tested for a magnet, and the other methods have spin only where it found one. Wavenumbers are with the slab held still, so by the reduced mass the stretch of a bond to one of its atoms is too low, by up to about half where that atom is much the lighter. Reactants and products are each at their lowest found, and apart, from runs that aren't among those timed here. Free molecules and solids were relaxed in rev-vdW-DF2 too, in cells and meshes of their own, and each method has one cutoff for them and the slab. Atoms count as bonded within 1.22 times the sum of their covalent radii plus 0.1 Å, and hollows of different stacking aren't told apart.", "search": "The learned potential PET-MAD began 18 scans and 40 guesses with the bonds half made, and refined the lowest, which it also tried at 24 other places. Another learned potential climbed from 32 copies of the lowest tops. DFT tried 3 of the lowest paths, and a lower one may exist. Moves between sites and conformers are taken to be faster than the step. One calculator jumped between all these structures, which is the likely cause of any warning on its trajectory's energy.", "known_errors": ["Against 15 barriers of small molecules on Ru, Rh, Ir and NiAl, derived from measurements (three are those of functionals that match molecular beams, one of them RPBE), the mean absolute error was 0.41 eV (46% of the mean size) in rev-vdW-DF2, 0.50 (55%) in r²SCAN+rVV10, 0.35 (39%) in optB88-vdW and 0.16 (18%) in RPBE. On average rev-vdW-DF2 put the 7 from the gas 0.56 eV (77%) too low, the 5 splittings on the surface 0.29 eV (31%) too low and the 3 recombinations 0.28 eV (22%) too high. In rev-vdW-DF2, 29 differences between them of over 0.2 eV (0.87 on average) were 58% off, and 86% had the right sign. So rev-vdW-DF2 missed our pass mark (0.2 eV and 25%, with differences under 50% off and 85% right in sign). RPBE met it. Trends between faces are barely tested. No measured case had a halogen, a precursor or a large ligand, or was on Mo or a silicide.", "In all 26 whole reactions that were checked against tabulated enthalpies (of metal halides, carbonyls and RuO₄), all four methods put the way from the gaseous precursor to the film too far uphill, by a mean 1.6 to 1.9 eV a molecule (47% to 57% of the mean size). Their spread doesn't show this error, and how it's shared among the steps is unknown.", "A random 162 steps were searched again on PET-MAD alone, about three times as hard and from another seed. In rev-vdW-DF2 its top was over 0.1 eV lower (about 14% of a typical barrier) in 24, and that much higher in 11. Only 10 of the lower ones were converged saddles that lead to the products, and those were at most 0.5 eV lower.", "As a test of the program alone, VASP made r²SCAN+rVV10 single points on the same structures for 1099 steps of smaller fragments without spin. Its barriers differed from our DFT code's by a mean 0.004 eV (0.6% of their mean size), and by at most 0.03."], "outcome": "The top is a saddle that was converged on DFT's forces, with a negative curvature along its mode. DFT relaxations from its two sides gave the structures before and after it. Those could stop at 0.05 eV/Å, so either may be a shelf and no true minimum. The saddle's mode hardly changes the reacting Al–Cl distance, so it's mainly another motion, such as a turn, a slide or an approach to the slab.", "top_above_the_reactants_eV": {"rev-vdW-DF2": 0.45, "r²SCAN+rVV10": 0.63, "optB88-vdW": 0.42, "RPBE": 0.43, "range": "0.21 eV, 44% of their mean size (0.21 eV without RPBE)"}, "top_above_the_free_molecule_eV": {"rev-vdW-DF2": -1.85, "r²SCAN+rVV10": -1.79, "optB88-vdW": -1.97, "RPBE": -0.96, "range": "1.01 eV, 61% of their mean size (0.18 eV without RPBE)", "signs": "agree"}, "reaction_energy_eV": {"rev-vdW-DF2": 0.07, "r²SCAN+rVV10": 0.14, "optB88-vdW": 0.08, "RPBE": 0.13, "range": "0.07 eV, 67% of their mean size (0.07 eV without RPBE)", "signs": "agree"}, "rates": {"about": "By transition-state theory, at kT/h over the highest in free energy of the top and the two sides, with no tunnelling, diffusion or count of equivalent paths. Where two fragments meet, a constant is per site, and is to be multiplied by both coverages. The adsorbate's atoms vibrate harmonically on a rigid slab, with imaginary modes and those under 50 cm⁻¹ raised to that, which understates the entropy of what is loosely bound.", "°C": [200, 300, 400], "forward": {"rev-vdW-DF2_zero_point_change_to_the_top_eV": -0.02, "rev-vdW-DF2_prefactor_over_the_top_at_300_°C_per_s": "2.0e+13", "log10_rate_constant_per_s": {"rev-vdW-DF2": [8.7, 9.5, 10.1], "r²SCAN+rVV10": [6.8, 7.9, 8.8], "optB88-vdW": [9.0, 9.8, 10.3], "RPBE": [8.9, 9.7, 10.3], "range": [2.2, 1.9, 1.5], "range_without_RPBE": [2.2, 1.9, 1.5]}}, "backward": {"rev-vdW-DF2_zero_point_change_to_the_top_eV": -0.01, "rev-vdW-DF2_prefactor_over_the_top_at_300_°C_per_s": "6.0e+12", "log10_rate_constant_per_s": {"rev-vdW-DF2": [8.8, 9.5, 10.0], "r²SCAN+rVV10": [7.6, 8.5, 9.2], "optB88-vdW": [9.2, 9.8, 10.3], "RPBE": [9.7, 10.2, 10.6], "range": [2.1, 1.7, 1.4], "range_without_RPBE": [1.6, 1.3, 1.1]}}, "from_the_gas": {"about": "Of an ideal gas that is trapped at every collision, and then either leaves or takes this step, on 15 sites a nm².", "collisions_per_site_and_s_at_10_Pa": [5400.0, 4900.0, 4500.0], "log10_chance_per_collision": {"rev-vdW-DF2": [0.0, 0.0, 0.0], "r²SCAN+rVV10": [0.0, 0.0, 0.0], "optB88-vdW": [0.0, 0.0, 0.0], "RPBE": [0.0, 0.0, 0.0], "range": [0.0, 0.0, 0.0], "range_without_RPBE": [0.0, 0.0, 0.0]}}}, "in_rev-vdW-DF2": {"apart": {"AlCl2I*": "Al to 2 Al and 1 Cu; Cl to 1 Al (×2)", "AlClI*": "Al to 3 Al and 2 Cu; Cl to 1 Al; I to 1 Al", "Cl*": "Cl to 1 Al"}, "along_the_path": {"before": {"eV_against_the_top_on_the_structures_mesh": -0.41, "parting_Al1–Cl3_Å": 2.33, "bonded": "Al to 2 Al and 1 Cu; Cl to 1 Al; I to 1 Al"}, "top": {"eV_against_the_top_on_the_structures_mesh": 0.0, "parting_Al1–Cl3_Å": 4.0, "bonded": "Al to 2 Al and 1 Cu; Cl to 1 Al; I to 1 Al"}, "after": {"eV_against_the_top_on_the_structures_mesh": -0.15, "parting_Al1–Cl3_Å": 4.3, "bonded": "Al to 2 Al and 1 Cu; Cl to 1 Al; I to 1 Al"}}, "at_the_top": {"bonds_to_the_slab_Å": {"Al1–Cu(s)": [2.37], "Al1–Al(s)": [2.67, 3.16], "Cl3–Al(s)": [2.18], "I4–Al(s)": [2.96]}, "own_bonds_Å": {"Al1–Cl2": 2.12, "Al1–I4": 2.72}, "bader_charge_e": -0.86, "bader_charges_e": {"Al1": 1.47, "Cl2": -0.8, "Cl3": -0.83, "I4": -0.7}, "work_function_eV": {"clean": 4.09, "with_it": 4.96}, "d_band_centre_of_the_bonded_atoms_when_clean_eV": -3.45, "largest_move_of_a_slab_atom_Å": 0.5, "wavenumbers_cm-1": "12i 36 43 56 61 66 73 105 145 252 290 513", "structure_Å": "Al1 0.00 0.00 2.09; Cl2 0.02 -1.06 3.92; Cl3 -3.73 -1.41 2.31; I4 -0.31 2.66 2.59; Cu(s) -0.79 -0.47 -0.10; Al(s) 1.80 -0.23 0.12; Al(s) -1.72 1.79 0.13; Al(s) -3.25 -0.77 0.28"}}, "notes": ["No barrier was sought between the gas and its adsorbed state."], "run_times": ["a search for a fragment's poses with the learned potential PET-MAD (119 atoms): 478 s on 16 vCPUs (AMD EPYC).", "a search for a step's saddles with the learned potential PET-MAD (119 atoms): 1,376 s on 16 vCPUs (AMD EPYC).", "rev-vdW-DF2 search for a saddle and its ends in our DFT code, with the learned potential PET-MAD choosing the steps, 2 runs (119 atoms): 455 to 996 s each on 16 vCPUs (AMD EPYC).", "rev-vdW-DF2 relaxation of a slab in our DFT code (115 atoms): 109 s on 16 vCPUs (Intel Xeon).", "rev-vdW-DF2 single point on a slab in our DFT code, with a search for lower electronic states, 3 runs (115 to 119 atoms): 61 to 696 s each on 16 vCPUs (Intel Xeon).", "r²SCAN+rVV10 single point on a slab in our DFT code, with a search for lower electronic states, 2 runs (115 to 119 atoms): 171 to 199 s each on 16 vCPUs (AMD EPYC).", "optB88-vdW single point on a slab in our DFT code, with a search for lower electronic states, 2 runs (115 to 119 atoms): 68 to 266 s each on 16 vCPUs (AMD EPYC, Intel Xeon).", "RPBE single point on a slab in our DFT code, with a search for lower electronic states, 2 runs (115 to 119 atoms): 43 to 68 s each on 16 vCPUs (AMD EPYC).", "searches for saddles and their ends with a learned potential, and not DFT (119 atoms): 19 s on one shared H100.", "rev-vdW-DF2 force constants of an adsorbate by finite differences in our DFT code (119 atoms): 635 s on 16 vCPUs (Intel Xeon)."]}